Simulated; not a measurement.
{"material": "AlN with Ca on 16.7% of the cation sites and Hf on 16.7% of the cation sites, as a (0001) film at -3% biaxial strain", "wanted": "its permittivity, stiffness and piezoelectric constants", "series": ["AlN with 8 X on cation sites and 8 Hf on cation sites, in a cell of 48 formula units, as a film at -3% strain: the element X changes", "AlN with 8 Ca on cation sites and 8 X on cation sites, in a cell of 48 formula units, as a film at -3% strain: the element X changes", "AlN with n Ca on cation sites and n Hf on cation sites, in a cell of 48 formula units, as a film at -3% strain: the number n changes", "AlN with 8 Ca on cation sites and 8 Hf on cation sites, in a cell of 48 formula units, as a film: the strain changes"], "method": "Plane-wave PAW DFT in our DFT code, at 0 K, in a neutral periodic cell of 48 formula units, Al32Ca8Hf8N48, with a smooth cutoff centred at 570 eV (510 in HSE06). Structures were searched with the learned potential PET-MAD, and relaxed on the forces of r²SCAN+rVV10. The cations are in one fixed quasi-random arrangement. The film is a bulk cell with no surfaces, whose plane is held at this strain from the same composition's stress-free wurtzite phase (positive is tensile). Its height is free. Values in r²SCAN, PBEsol and LDA are each relaxed again in that functional, on its own lattice. Gaps are between the last filled and the first empty level on four k-points that include Γ, after a search for lower electronic states, and HSE06's are on the r²SCAN+rVV10 structures. Optical permittivities and Born charges are by perturbation theory, on k-points that our DFT code refines. The ions' harmonic response, the stiffness and the Berry phases are by finite differences on the k-point (¼, ¼, ¼).", "definitions": "Permittivities are relative and at fixed strain, stiffnesses are at fixed field, and piezoelectric constants are the proper ones. All are those of one domain, with no part from moving walls, hopping defects or a change of phase. Axis 3 is c, from a cation to the anion that it bonds along c, and the tensors are averaged about it. d33f = e33/C33 and e31f = e31 − e33·C13/C33 are a clamped film's, kt² = e33²/(e33² + ε₀·ε33·C33), and the sound speed is the longitudinal one at open circuit. Stiffnesses are the slopes of the stress in the strained state, and C13 is that of σ3. The effective polar frequency is that at which one vibration with all the Born charges' strength would give the ions' part of the permittivity. The shifts are means along axis 3, for a field or a strain along it, and linearity is tested only there. Coordinations are Hoppe's effective ones.", "known_errors": ["Mean errors of r²SCAN+rVV10 against measurements at room temperature, with marks that were set beforehand: undoped wurtzites' stiffness, 5% on 15 values (mark 10%); undoped wurtzites' piezoelectric constants, 17% on 6 values (mark 20%); undoped wurtzites' static permittivity, 8% on 5 values (mark 15%); AlScN's stiffness, 5% on 14 values (mark 10%) and 8% on 6 changes with doping (mark 50%); AlScN's piezoelectric constants e, 10% on 11 values (mark 20%) and 22% on 2 changes with doping (mark 50%); AlScN's piezoelectric constants d, 13% on 7 values (mark 30%); d33 in wurtzite alloys other than AlScN, 57% on 4 values (mark 30%), which misses; their gain in d33, 37% on 6 changes with doping (mark 50%); AlN alloys' coupling, 36% on 7 values (mark 30%) and 65% on 2 changes with doping (mark 50%), which misses; AlN alloys' sound speed, 6% on 5 values (mark 7%) and 20% on 3 changes with doping (mark 50%); AlN alloys' static permittivity, 19% on 8 values (mark 20%); wurtzites' optical permittivity, 12% on 11 values (mark 10%) and 37% on 5 changes with doping (mark 50%), which misses.", "For AlN and its alloys alone, the sizes were off by these amounts: static permittivity −35 to +15% (9 values); constants e −13 to +24% (14 values); constants d −22 to +28% (9 values); coupling −4 to +94% (7 values); stiffness −16 to +14% (19 values); optical permittivity −6 to −3% (3 values).", "Most alloys' measured values are films' or resonators', and laboratories differ by up to about half, so that error may not all be the method's. Strained films, GaN's piezoelectric constants and hosts other than AlN, GaN and ZnO weren't checked against measurements.", "Against denser k-meshes, in three alloys, the semilocal permittivities, stiffnesses and e33 moved by 0.2% at most, and the shears' e by under 2%.", "In 8 polar cells VASP, along our DFT code's patterns of shifts, differed on average by 12.6% in the ions' part of ε33, 1.2% in e33 and 0.3% in C33.", "In 12 nitride alloys, the standard deviation between two or three quasi-random arrangements was 0 to 8% in e33, 1 to 12% in d33f and 0 to 5% in ε33."], "phases": {"wurtzite": {"static_permittivity_33": {"r²SCAN+rVV10": 11.28, "r²SCAN": 11.38, "PBEsol": 11.96, "LDA": 11.68}, "static_permittivity_11": {"r²SCAN+rVV10": 9.57, "r²SCAN": 9.55, "PBEsol": 10.21, "LDA": 10.09}, "optical_permittivity_33": {"r²SCAN+rVV10": 5.13, "r²SCAN": 5.1, "PBEsol": 5.63, "LDA": 5.58}, "optical_permittivity_11": {"r²SCAN+rVV10": 4.97, "r²SCAN": 4.94, "PBEsol": 5.44, "LDA": 5.41}, "e33_C_per_m2": {"r²SCAN+rVV10": 1.05, "r²SCAN": 0.97, "PBEsol": 1.1, "LDA": 1.19}, "e31_C_per_m2": {"r²SCAN+rVV10": -0.86, "r²SCAN": -0.85, "PBEsol": -0.85, "LDA": -0.87}, "e15_C_per_m2": {"r²SCAN+rVV10": -0.58, "r²SCAN": -0.56, "PBEsol": -0.59, "LDA": -0.61}, "d33f_pm_per_V": {"r²SCAN+rVV10": 3.65, "r²SCAN": 3.37, "PBEsol": 4.04, "LDA": 4.21}, "e31f_C_per_m2": {"r²SCAN+rVV10": -1.32, "r²SCAN": -1.26, "PBEsol": -1.34, "LDA": -1.42}, "thickness_coupling_kt2_percent": {"r²SCAN+rVV10": 3.7, "r²SCAN": 3.1, "PBEsol": 4.0, "LDA": 4.6}, "C33_GPa": {"r²SCAN+rVV10": 289, "r²SCAN": 288, "PBEsol": 271, "LDA": 283}, "C11_GPa": {"r²SCAN+rVV10": 291, "r²SCAN": 291, "PBEsol": 273, "LDA": 284}, "C12_GPa": {"r²SCAN+rVV10": 145, "r²SCAN": 143, "PBEsol": 140, "LDA": 147}, "C13_GPa": {"r²SCAN+rVV10": 125, "r²SCAN": 122, "PBEsol": 122, "LDA": 131}, "C44_GPa": {"r²SCAN+rVV10": 62, "r²SCAN": 63, "PBEsol": 57, "LDA": 59}, "sound_speed_along_c_km_per_s": {"r²SCAN+rVV10": 7.87, "r²SCAN": 7.85, "PBEsol": 7.65, "LDA": 7.74}, "gap_eV": {"r²SCAN+rVV10": 2.17, "r²SCAN": 2.19, "PBEsol": 1.81, "LDA": 1.77, "HSE06": 2.95}, "lattice_constants_A": {"r²SCAN+rVV10": [3.199, 5.292], "r²SCAN": [3.203, 5.303], "PBEsol": [3.204, 5.294], "LDA": [3.179, 5.247]}, "what_explains_them_in_r²SCAN+rVV10": {"c_over_a": 1.654, "mean_u": 0.3768, "least_and_most_buckling_of_a_column_A": [0.34, 0.83], "volume_per_cation_site_A3": 23.45, "density_g_per_cm3": 4.845, "by_element": {"Al": {"coordination": 3.9, "bond_A": 1.89, "bader_charge_e": 2.49, "born_charge_11_33_e": [2.61, 2.72], "shift_against_N_pm_per_MV_per_cm": 0.25, "shift_against_N_pm_per_percent_of_strain": 0.44}, "Ca": {"coordination": 4.0, "bond_A": 2.253, "bader_charge_e": 1.42, "born_charge_11_33_e": [2.23, 2.22], "shift_against_N_pm_per_MV_per_cm": 0.35, "shift_against_N_pm_per_percent_of_strain": 2.13}, "Hf": {"coordination": 4.0, "bond_A": 2.03, "bader_charge_e": 2.28, "born_charge_11_33_e": [3.55, 3.69], "shift_against_N_pm_per_MV_per_cm": 0.33, "shift_against_N_pm_per_percent_of_strain": 1.52}, "N": {"coordination": 3.5, "bond_A": 1.924, "bader_charge_e": -2.28, "born_charge_11_33_e": [-2.7, -2.8]}}, "mean_stress_in_the_plane_GPa": -9.2, "effective_polar_frequency_11_33_per_cm": [580, 519], "ions'_part_of_the_permittivity_33": {"linear": 6.16, "between fields of ±1 MV/cm": 6.16}, "with_the_ions_clamped": {"e33_C_per_m2": -0.66, "C33_GPa": 415}, "ions'_part_of_e33_C_per_m2": {"linear": 1.71, "between strains of ±0.5%": 1.71}}}}, "changes": {"from": "AlN with Ca on 16.7% of the cation sites and Hf on 16.7% of the cation sites, as a (0001) film at 0% biaxial strain", "the wurtzite phase's static permittivity along c": {"r²SCAN+rVV10": -1.25, "r²SCAN": -1.48, "PBEsol": -1.3, "LDA": -1.2, "methods_agree_on_the_sign": "yes"}, "the wurtzite phase's e33, in C/m²": {"r²SCAN+rVV10": -0.69, "r²SCAN": -0.64, "PBEsol": -0.75, "LDA": -0.81, "methods_agree_on_the_sign": "yes"}, "the wurtzite phase's d33 with its plane clamped, in pm/V": {"r²SCAN+rVV10": -4.12, "r²SCAN": -3.81, "PBEsol": -5.0, "LDA": -5.21, "methods_agree_on_the_sign": "yes"}, "the wurtzite phase's thickness coupling kt², in %": {"r²SCAN+rVV10": -7.2, "r²SCAN": -6.1, "PBEsol": -8.5, "LDA": -9.6, "methods_agree_on_the_sign": "yes"}, "the wurtzite phase's C33, in GPa": {"r²SCAN+rVV10": 65, "r²SCAN": 64, "PBEsol": 66, "LDA": 71, "methods_agree_on_the_sign": "yes"}}, "r²SCAN+rVV10_structure_of_the_wurtzite_phase": {"cell_A": [[9.597, 0.0, 0.0], [0.0, 11.082, 0.0], [0.0, 0.0, 10.584]], "fractional_positions": {"Al": "0.9986 0.0109 0.9911; 0.1675 0.2432 0.9990; 0.0013 0.1557 0.2426; 0.9949 0.0093 0.5011; 0.1553 0.2589 0.5040; 0.9964 0.1707 0.7450; 0.1618 0.4157 0.7423; 0.9891 0.6717 0.2668; 0.1588 0.9287 0.2599; 0.9904 0.5005 0.5184; 0.9874 0.6684 0.7432; 0.1566 0.9181 0.7461; 0.3294 0.1655 0.2568; 0.5067 0.4078 0.2556; 0.5110 0.2524 0.4894; 0.3306 0.4950 0.0177; 0.5012 0.7382 0.9948; 0.5128 0.9238 0.2631; 0.5175 0.7524 0.5019; 0.5119 0.9030 0.7385; 0.8336 0.2452 0.9839; 0.6726 0.1573 0.2584; 0.6758 0.9984 0.5001; 0.8352 0.2460 0.5027; 0.6707 0.1651 0.7314; 0.8324 0.4125 0.7417; 0.6585 0.4953 0.9961; 0.8366 0.9226 0.2615; 0.6789 0.4992 0.5061; 0.8300 0.7568 0.5105; 0.6710 0.6637 0.7408; 0.8401 0.9255 0.7416", "Ca": "0.1642 0.3999 0.2556; 0.3441 0.9883 0.0046; 0.3438 0.0100 0.4903; 0.3319 0.1559 0.7392; 0.5094 0.4115 0.7563; 0.3386 0.6887 0.7694; 0.6665 0.0027 0.9902; 0.8065 0.7630 0.9860", "Hf": "0.9944 0.4953 0.9885; 0.1404 0.7588 0.0125; 0.1613 0.7551 0.5004; 0.5056 0.2501 0.0115; 0.3373 0.6739 0.2346; 0.3373 0.4937 0.5009; 0.8330 0.4073 0.2523; 0.6709 0.6683 0.2556", "N": "0.9965 0.9962 0.1830; 0.1643 0.2173 0.1741; 0.9975 0.1711 0.4291; 0.1477 0.4258 0.4624; 0.0030 0.0108 0.6798; 0.1405 0.2613 0.6799; 0.0023 0.1753 0.9311; 0.1762 0.4117 0.9432; 0.9828 0.5188 0.1832; 0.1471 0.7590 0.2125; 0.9841 0.6599 0.4464; 0.1389 0.9206 0.4329; 0.9952 0.5016 0.7012; 0.1341 0.7586 0.6861; 0.9981 0.6606 0.9208; 0.1470 0.9169 0.9285; 0.3378 0.9956 0.2323; 0.5075 0.2426 0.2096; 0.3263 0.2135 0.4289; 0.5267 0.4179 0.4333; 0.3335 0.9557 0.6985; 0.5212 0.2363 0.6577; 0.3340 0.1811 0.9494; 0.4909 0.4225 0.9721; 0.3545 0.4969 0.2003; 0.5128 0.7663 0.1784; 0.3489 0.6743 0.4344; 0.5345 0.9024 0.4335; 0.3147 0.4998 0.6848; 0.5291 0.7480 0.6697; 0.3213 0.6646 0.0011; 0.5114 0.8768 0.9120; 0.6736 0.9998 0.2084; 0.8344 0.2374 0.1744; 0.6769 0.1647 0.4354; 0.8382 0.4128 0.4466; 0.6728 0.9996 0.6819; 0.8356 0.2503 0.6824; 0.6706 0.1901 0.9105; 0.8175 0.4105 0.9312; 0.6641 0.4932 0.1825; 0.8396 0.7593 0.2088; 0.6771 0.6619 0.4457; 0.8398 0.9184 0.4453; 0.6954 0.5090 0.6766; 0.8318 0.7560 0.6919; 0.6348 0.6401 0.9199; 0.8574 0.9383 0.9120"}}, "run_times": ["one phase's search with PET-MAD, and its r²SCAN+rVV10 relaxations in our DFT code, 2 runs (96 atoms): 187 to 205 s each on 8 vCPUs (AMD EPYC).", "one phase's r²SCAN+rVV10 relaxations in our DFT code as a clamped film, with starts and steps from PET-MAD (96 atoms): 137 s on 8 vCPUs (AMD EPYC).", "r²SCAN+rVV10 relaxations and responses to fields and strains, for 1 phase, in our DFT code (96 atoms): 1,181 s on 16 vCPUs (Intel Xeon 6975P-C).", "the phases relaxed again in r²SCAN, in our DFT code, with steps from PET-MAD (96 atoms): 85 s on 8 vCPUs (Intel Xeon).", "r²SCAN relaxations and responses to fields and strains, for 1 phase, in our DFT code (96 atoms): 1,364 s on 16 vCPUs (Intel Xeon).", "the phases relaxed again in PBEsol, in our DFT code, with steps from PET-MAD (96 atoms): 66 s on 8 vCPUs (Intel Xeon).", "PBEsol relaxations and responses to fields and strains, for 1 phase, in our DFT code (96 atoms): 692 s on 16 vCPUs (AMD EPYC).", "the phases relaxed again in LDA, in our DFT code, with steps from PET-MAD (96 atoms): 89 s on 8 vCPUs (AMD EPYC).", "LDA relaxations and responses to fields and strains, for 1 phase, in our DFT code (96 atoms): 280 s on 16 vCPUs (AMD EPYC).", "HSE06 single points in our DFT code, with a search for lower electronic states (96 atoms): 229 s on 16 vCPUs (Intel Xeon)."]}